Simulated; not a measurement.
{"formula": "Li2ZrF6", "space_group": "P-31m", "property": "the electronic and static permittivities, Born charges and optical vibrations at Γ", "method": {"name": "the dielectric response, starting from the crystal as relaxed in revPBE+D3", "program": "our DFT code", "run_in": "revPBE+D3", "as_run": ["Our DFT code calculated the response to a field and the vibrations at Γ by perturbation theory in revPBE+D3, for the relaxed crystal."], "by_quantity": ["birefringence: revPBE+D3, of the electrons alone, at long wavelengths; in size", "refractive index: revPBE+D3, of the electrons alone, at long wavelengths"], "in_general": "Perturbation theory gives the electronic permittivity and, except in most magnets, the Born charges. Where it can't take the ground state's functional, another stands in. Harmonic vibrations give the ions' part. Against measurements, r²SCAN's electronic permittivity was typically 5% off (HSE06's 2%), at worst 31% high or 66% low, and the top frequency 3%. Across 120 crystals, r²SCAN's static permittivity was typically 4% off below 20, and 21% above. Our DFT code gives the electrons' response and force constants. A repeat uses VASP. Our own scripts take slopes where runs give only forces or Berry phases, impose symmetry and sum rules, find the modes, and apply Gonze and Lee's formulas."}, "notes": ["Our DFT code calculated the response to a field and the vibrations at Γ by perturbation theory in revPBE+D3, for the relaxed crystal."], "values": {"electronic_permittivity": 2.31, "static_permittivity": 10.2, "refractive_index": 1.52, "birefringence": 0.01, "lowest_optical_vibration_at_Γ_in_cm⁻¹": 164, "highest_vibration_at_Γ_without_the_longitudinal_shift_in_cm⁻¹": 562, "highest_vibration_at_Γ_with_the_longitudinal_shift_in_cm⁻¹": 609}, "structure": {"cell": {"a": 5.031, "c": 4.689}, "sites": [["Li", "2c", "1/3", "2/3", 0], ["Zr", "1b", 0, 0, 0.5], ["F", "6k", 0.3276, 0, 0.2452]], "relaxed_in": "revPBE+D3", "starting_structure": "a measured one from the Crystallography Open Database"}, "notes_on_the_results": {"notes": ["Electronic permittivity ε∞, with the ions held: 2.30 in the plane of a and b and 2.33 along c, with a mean of 2.31. Well below the gap and above the vibrations, the mean gives a refractive index of 1.520, and the birefringence is 0.010, with the higher index for a field along c.", "Born charges in e, as means over directions: Li +1.21, Zr +4.52, F −1.16 (principal values −1.97, −0.77 and −0.73).", "Static permittivity, with the ions free and the cell held: 9.20 in the plane of a and b and 12.1 along c, with a mean of 10.2. Of the 7.85 that the ions add to the mean, 2.22 comes from the vibration at 285 cm⁻¹ (kinetic energy 90% Li), 1.79 from that at 164 cm⁻¹ (67% F and 29% Zr) and 1.49 from that at 177 cm⁻¹ (76% F and 24% Zr). The polar vibrations' mean frequency, weighted by what each adds and taken over inverse squares, is 219 cm⁻¹.", "Optical vibrations at Γ, without the longitudinal shift, in cm⁻¹: 164*, 165 (×2), 177* (×2), 198, 233* (×2), 242 (×2), 246, 264, 285* (×2), 298, 304*, 359 (×2), 432* (×2), 463 (×2), 476*, 562. Those marked * are infrared-active. The lowest one's kinetic energy is 67% F and 29% Zr, and the highest one's 100% F. With the field that a long polar wave brings, the highest frequency in any direction is 609 cm⁻¹, and that vibration's kinetic energy is 60% F, 24% Zr and 16% Li."]}, "run_times": {"this_calculation": ["Our DFT code, revPBE+D3 DFPT Γ-point phonons, permittivity and Born charges with their ground state (9 atoms, 96 k-points, 96-point k-mesh for the density and further k-points of its own for the field's response): 10 s on 4 vCPUs (AMD EPYC)."]}}